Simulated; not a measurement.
{"formula": "LiMn2(P2O7)2", "space_group": "P1", "property": "electric field gradients and quadrupole couplings", "method": {"name": "r²SCAN+U (U = 1.7 eV on Mn)", "program": "dft", "known_error": "In our tests on 74 crystals, none a known magnet or with a U, 83 quadrupole couplings lay typically 10% from the measured ones, but small ones can be far off, and in four salts with nearly degenerate d orbitals Fe's Mössbauer splittings were mostly 1.6 to 3 times too large."}, "notes": ["The gradients are for atoms at rest. Vzz is the tensor's principal value of largest size. A coupling is the size of eQVzz/h, for the isotope's tabulated quadrupole moment Q (Stone, IAEA, INDC(NDS)-0833, 2021). A site's number counts its element's sites in the structure's order.", "The gradients are those of the magnetic state, whose order, uneven filling of the orbitals or slight distortion can give a site a gradient or an asymmetry that the structure's symmetry forbids. Where it makes a site's atoms differ, the largest is given. An NQR line leaves out the hyperfine field of that order, which would split it.", "The remaining notes are on the crystal's structure and ground state.", "In our tests on oxides, the gap in r²SCAN with a U missed measured ones by 0.5 eV on average, and was about as often too wide as too narrow.", "r²SCAN+U can choose the wrong magnetic order, or give one to a crystal that really has none."], "caution": "Some of these results are doubtful; see the notes after them.", "structure": {"cell": {"a": 4.922, "b": 6.238, "c": 8.85, "alpha": 102.89, "beta": 101.19, "gamma": 103.38}, "sites": [["Li", "1a", 0.0208, 0.0052, 0.0056], ["Mn", "1a", 0.4567, 0.4245, 0.3364], ["Mn", "1a", 0.8782, 0.898, 0.5985], ["P", "1a", 0.0323, 0.4227, 0.5882], ["P", "1a", 0.288, 0.8865, 0.3326], ["P", "1a", 0.423, 0.837, 0.8219], ["P", "1a", 0.913, 0.467, 0.1061], ["O", "1a", 0.0807, 0.7422, 0.1599], ["O", "1a", 0.1608, 0.3509, 0.1468], ["O", "1a", 0.1211, 0.9118, 0.4561], ["O", "1a", 0.199, 0.3976, 0.4614], ["O", "1a", 0.1753, 0.9476, 0.8159], ["O", "1a", 0.2449, 0.5623, 0.7551], ["O", "1a", 0.4437, 0.1096, 0.3061], ["O", "1a", 0.5069, 0.7485, 0.3672], ["O", "1a", 0.6185, 0.8802, 0.982], ["O", "1a", 0.5709, 0.8765, 0.6903], ["O", "1a", 0.7359, 0.4412, 0.2268], ["O", "1a", 0.7751, 0.3875, 0.934], ["O", "1a", 0.8037, 0.5522, 0.5435], ["O", "1a", 0.8682, 0.1997, 0.6053]], "relaxed_in": "r²SCAN+U (U = 1.7 eV on Mn)", "starting_structure": "a calculated one from the Materials Project"}, "values": {"sites": {"Li": {"Vzz_1e21_V_per_m2": -0.22, "asymmetry": 0.93, "isotope": "7Li", "quadrupole_coupling_size_MHz": 0.212, "highest_NQR_line_MHz": 0.12}, "Mn1": {"Vzz_1e21_V_per_m2": -3.08, "asymmetry": 0.12, "Vzz_axis": "towards a neighbouring O", "isotope": "55Mn", "quadrupole_coupling_size_MHz": 24.6, "highest_NQR_line_MHz": 7.35}, "Mn2": {"Vzz_1e21_V_per_m2": -5.44, "asymmetry": 0.56, "Vzz_axis": "at 83° to its shortest bond (to O)", "isotope": "55Mn", "quadrupole_coupling_size_MHz": 43.4, "highest_NQR_line_MHz": 12.4}, "P1": {"Vzz_1e21_V_per_m2": -2.94, "asymmetry": 0.52}, "P2": {"Vzz_1e21_V_per_m2": 3.71, "asymmetry": 0.31}, "P3": {"Vzz_1e21_V_per_m2": 7.04, "asymmetry": 0.73}, "P4": {"Vzz_1e21_V_per_m2": -7.09, "asymmetry": 0.67}, "O1": {"Vzz_1e21_V_per_m2": 12.5, "asymmetry": 0.7, "isotope": "17O", "quadrupole_coupling_size_MHz": 7.75, "highest_NQR_line_MHz": 2.15}, "O2": {"Vzz_1e21_V_per_m2": 11.8, "asymmetry": 0.81, "isotope": "17O", "quadrupole_coupling_size_MHz": 7.3, "highest_NQR_line_MHz": 1.99}, "O3": {"Vzz_1e21_V_per_m2": 11.9, "asymmetry": 0.07, "isotope": "17O", "quadrupole_coupling_size_MHz": 7.38, "highest_NQR_line_MHz": 2.21}, "O4": {"Vzz_1e21_V_per_m2": 13.0, "asymmetry": 0.04, "isotope": "17O", "quadrupole_coupling_size_MHz": 8.03, "highest_NQR_line_MHz": 2.41}, "O5": {"Vzz_1e21_V_per_m2": 8.52, "asymmetry": 0.63, "isotope": "17O", "quadrupole_coupling_size_MHz": 5.27, "highest_NQR_line_MHz": 1.48}, "O6": {"Vzz_1e21_V_per_m2": 13.1, "asymmetry": 0.52, "isotope": "17O", "quadrupole_coupling_size_MHz": 8.12, "highest_NQR_line_MHz": 2.33}, "O7": {"Vzz_1e21_V_per_m2": 11.7, "asymmetry": 0.17, "isotope": "17O", "quadrupole_coupling_size_MHz": 7.22, "highest_NQR_line_MHz": 2.15}, "O8": {"Vzz_1e21_V_per_m2": 10.7, "asymmetry": 0.9, "isotope": "17O", "quadrupole_coupling_size_MHz": 6.61, "highest_NQR_line_MHz": 1.78}, "O9": {"Vzz_1e21_V_per_m2": 7.75, "asymmetry": 0.09, "isotope": "17O", "quadrupole_coupling_size_MHz": 4.8, "highest_NQR_line_MHz": 1.44}, "O10": {"Vzz_1e21_V_per_m2": 11.8, "asymmetry": 0.23, "isotope": "17O", "quadrupole_coupling_size_MHz": 7.33, "highest_NQR_line_MHz": 2.18}, "O11": {"Vzz_1e21_V_per_m2": 12.9, "asymmetry": 0.13, "isotope": "17O", "quadrupole_coupling_size_MHz": 7.98, "highest_NQR_line_MHz": 2.39}, "O12": {"Vzz_1e21_V_per_m2": 6.43, "asymmetry": 0.59, "isotope": "17O", "quadrupole_coupling_size_MHz": 3.98, "highest_NQR_line_MHz": 1.13}, "O13": {"Vzz_1e21_V_per_m2": -10.9, "asymmetry": 0.64, "isotope": "17O", "quadrupole_coupling_size_MHz": 6.77, "highest_NQR_line_MHz": 1.9}, "O14": {"Vzz_1e21_V_per_m2": 10.6, "asymmetry": 0.24, "isotope": "17O", "quadrupole_coupling_size_MHz": 6.59, "highest_NQR_line_MHz": 1.95}}}, "ground_state": {"method": "r²SCAN+U", "program": "dft", "energy_above_hull_meV_per_atom": 78, "magnetic_order": "ferromagnetic", "kind_of_order_is_decided_in_this_method": false}, "notes_on_the_results": {"notes": ["By Löwdin's projections, Mn1's d orbitals hold 4.88 electrons, and dxy + dx²−y² − (dxz + dyz)/2 − dz² is +0.06, with z along the axis of Vzz; Mn2's d orbitals hold 4.93 electrons, and dxy + dx²−y² − (dxz + dyz)/2 − dz² is −0.45, with z along the axis of Vzz. These counts move charge from anions to cations, so they compare only between sites with like neighbours, and to about 0.03 electron. A positive imbalance makes Vzz more positive, but uneven p orbitals, which aren't counted, often outweigh it.", "Where the asymmetry is near 1, Vzz's sign and axis say little.", "The remaining notes are on the crystal's structure and ground state.", "The crystal's relaxation moved far from the starting structure.", "The magnetic order is undecided, since the lowest states are too close to rank with confidence.", "The gap depends on the order: in r²SCAN+U and on the same k-points, another state, with opposed spins and no net moment, has a gap that is 0.13 eV wider.", "The electrons with a U may settle in several states, and this is the lowest that a search found in this cell."]}, "run_times": {"this_property": ["r²SCAN+U single point with electric field gradients (21 atoms, 192 k-points, spin-polarised): 2.1 min on 16 vCPUs (Intel Xeon).", "r²SCAN+U single point (21 atoms, 192 k-points, spin-polarised): 2.2 min on 16 vCPUs (Intel Xeon).", "Together these used 69 vCPU-minutes."]}}